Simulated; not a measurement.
{"what": "The passage of one Na atom through monolayer GaSe with one Se vacancy in the upper face.", "series": ["Metals through monolayer GaSe with one Se vacancy in the upper face (the metal changes)", "Na through openings in monolayer GaSe (the opening changes)", "Na through sheets with one chalcogen vacancy in the upper face (the sheet changes)"], "method": "Plane-wave PAW DFT in our DFT code, with a smooth cutoff about 450 eV, Gaussian smearing of 0.01 eV, a dipole correction and a search for lower electronic states at each minimum and top. Structures, and every value that names no other method, are from r²SCAN+rVV10 on Γ alone, at its own lattice constant. The values of HSE06+rVV10, rev-vdW-DF2, RPBE are single points at those structures, and not their own minima or saddles. HSE06's rVV10 has our DFT code's own fitted damping. RPBE has no dispersion. Each value under energies includes the change that r²SCAN+rVV10 gave on a Γ-centred 3×3 k-mesh. The periodic cell is neutral, with one guest, and the sheet free-standing, with no substrate, metal film or field. Energies are static, with no zero-point or thermal terms, and with collinear spin and no spin–orbit coupling.", "search": "The learned potential PET-MAD-S 1.6 proposed the structures: it dropped the atom on up to ten spots of each face (or of one, where they're alike) and put it at 16 random places in the sheet, all within 2.8 Å of the defect's middle, and relaxed 6 ways through, of which 1 had its minima relaxed in DFT. The minima and tops given here were then relaxed in r²SCAN+rVV10, with every atom free and the cell fixed, the tops by a climbing elastic band. The atom was also dropped into the widest channel in r²SCAN+rVV10 itself. The path is the lowest over all those hops, which may be joined through copies by symmetry. Hops that looked far lower than the highest weren't climbed. No path was tried on which the atom stays behind in place of one of the sheet's, so a lower route may exist. The landings and the path were chosen on the coarser k-mesh. In choosing the deepest minimum, three more within 0.15 eV of the lowest were also compared on the finer one.", "lab_check": "The barriers are unchecked, as we found no measured one for a metal's passage through a known opening. Against related measurements, mostly on supported sheets or bulk crystals, r²SCAN+rVV10 missed two of our marks. Taking a top under the free atom's energy plus 0.3 eV as passable, it gave 4 of 5 reported outcomes (3 of them inferred with DFT's help), but not the only one that was blocked, Au at bilayer silica. For K on graphene it gave a binding 46% (0.46 eV) stronger, and a height just over 7% lower, than those on graphite, against marks of 25% and 7%. It met our marks on 6 bond lengths in graphene's holes (1.2% off on average; 4 are EXAFS fits of N-doped carbon powders) and on adatoms' sites and magnetism (5 of 6 right, but not Co's site).", "known_errors": "The search can miss a lower path or minimum. A second one, with other random starts and twice the effort, moved 5 of 58 random cases' barriers by over 0.1 eV: one down by 0.4 eV (53%), and four up by 8 to 14%. Another learned potential led DFT to a barrier over 0.1 eV lower in 2 of 27 (by 4 to 5%), and to such a deeper minimum in 1 of 28 (by 7% of its binding). Cells about twice as large moved 10 barriers by 0.05 eV on average (1.5% of their mean, but 45% of the smallest), and their binding energies by up to 7%, though the cases that depend most on the k-mesh weren't among them. In 4 cases VASP, on the same structures, differed by up to 0.02 eV in the barrier (at most 8%) and up to 0.13 eV in the binding energy (29% of that one).", "definitions": "A minimum counts if the guest has pulled none of the sheet's atoms from its place and lies within 3.6 Å of the defect's axis, or else only where no other was found. A landing is the lowest such one that an atom dropped from that side relaxed into, which can lie within the sheet, or at which the proposed paths stopped at over 2.9 Å from the middle on that side, if the way from there has the same top. A barrier is the path's top over that landing, so it leaves out the energy to get away again afterwards. The binding energy is the free atom's and the empty sheet's, less that of the deepest minimum that counts, which needn't lie on the path. A height is over the sheet's middle plane, as that lies about the atom. The solid metal is bcc Na. An atom is out of its place if it has lost over half of its bonds or, except at a landing, if the guest has taken its site. Such exchanges weren't searched for, and can lie much deeper.", "empty_sheet": {"cell": "Ga32Se31", "unstrained_lattice_constant_A": 3.751, "faces_are_alike": false, "widest_straight_channel_radius_to_the_nuclei_A": 2.03, "cell_moment_muB": {"r²SCAN+rVV10": 0.0, "HSE06+rVV10": 0.0, "rev-vdW-DF2": 0.0, "RPBE": 0.0}, "highest_filled_and_lowest_empty_level_from_the_upper_vacuum_eV": {"r²SCAN+rVV10": [-5.81, -3.96], "HSE06+rVV10": [-6.02, -3.8]}, "about": "This is the lowest form that was found from starts near the plain cut. One whose atoms have hopped to other sites could be lower.", "largest_move_as_the_opening_relaxed_A": 0.32}, "free_atom_moment_muB": {"r²SCAN+rVV10": 1.0, "HSE06+rVV10": 1.0, "rev-vdW-DF2": 1.0, "RPBE": 1.0}, "energies": {"barrier_from_above_eV": {"r²SCAN+rVV10": 2.95, "HSE06+rVV10": 2.99, "rev-vdW-DF2": 2.76, "RPBE": 2.94}, "barrier_from_below_eV": {"r²SCAN+rVV10": 3.01, "HSE06+rVV10": 3.06, "rev-vdW-DF2": 2.87, "RPBE": 3.02}, "binding_energy_eV": {"r²SCAN+rVV10": 1.87, "HSE06+rVV10": 1.76, "rev-vdW-DF2": 1.62, "RPBE": 1.36}, "top_over_the_free_atom_eV": {"r²SCAN+rVV10": 1.14, "HSE06+rVV10": 1.3, "rev-vdW-DF2": 1.25, "RPBE": 1.66}, "deepest_minimum_over_the_solid_metal_eV": {"r²SCAN+rVV10": -0.74}, "top_over_the_solid_metal_eV": {"r²SCAN+rVV10": 2.27}, "deepest_minimum_over_an_adatom_on_the_perfect_sheet_eV": {"r²SCAN+rVV10": -1.18, "HSE06+rVV10": -1.15, "rev-vdW-DF2": -0.79, "RPBE": -0.86}, "top_over_an_adatom_on_the_perfect_sheet_eV": {"r²SCAN+rVV10": 1.83, "HSE06+rVV10": 1.91, "rev-vdW-DF2": 2.08, "RPBE": 2.17}}, "agreement": {"barrier_from_above": "The 4 functionals span 0.23 eV (8% of r²SCAN+rVV10's value), and agree on the sign.", "binding_energy": "The 4 functionals span 0.51 eV (27% of r²SCAN+rVV10's value), and agree on the sign.", "top_over_the_free_atom": "The 4 functionals span 0.52 eV (46% of r²SCAN+rVV10's value), and agree on the sign."}, "rates": {"about": "log₁₀ of the passages a second of an atom at the upper landing, by Arrhenius's law with an assumed, and not calculated, attempt frequency of 10¹³ per second. It leaves out getting away on the far side, and the atom's leaving by easier ways.", "at_100_C": {"r²SCAN+rVV10": -26.8, "HSE06+rVV10": -27.4, "rev-vdW-DF2": -24.3, "RPBE": -26.7, "spread_in_decades": 3.1}, "at_400_C": {"r²SCAN+rVV10": -9.1, "HSE06+rVV10": -9.4, "rev-vdW-DF2": -7.7, "RPBE": -9.0, "spread_in_decades": 1.7}}, "landing_from_above": {"height_A": 3.78, "nearest_neighbours_A": {"Se": [2.97, 2.98], "Ga": [3.18, 3.18]}, "guest_hirshfeld_moment_muB": 0.01, "guest_bader_charge_e": 0.89, "largest_move_of_a_sheet_atom_A": 0.42, "cell_moment_muB": {"r²SCAN+rVV10": 1.0, "HSE06+rVV10": 1.0, "rev-vdW-DF2": 1.0, "RPBE": 1.0}, "highest_filled_and_lowest_empty_level_from_the_upper_vacuum_eV": {"r²SCAN+rVV10": [-4.28, -3.71], "HSE06+rVV10": [-4.44, -3.63]}}, "landing_from_below": {"height_A": -4.29, "nearest_neighbours_A": {"Se": [2.87, 2.89, 2.89]}, "guest_hirshfeld_moment_muB": 0.0, "guest_bader_charge_e": 0.89, "largest_move_of_a_sheet_atom_A": 0.47, "cell_moment_muB": {"r²SCAN+rVV10": 1.0, "HSE06+rVV10": 1.0, "rev-vdW-DF2": 1.0, "RPBE": 1.0}, "highest_filled_and_lowest_empty_level_from_the_upper_vacuum_eV": {"r²SCAN+rVV10": [-4.89, -4.34], "HSE06+rVV10": [-5.03, -4.24]}}, "top_of_the_path": {"height_A": -1.85, "nearest_neighbours_A": {"Se": [2.48, 2.48, 2.48], "Ga": [2.57, 2.57, 2.58]}, "guest_hirshfeld_moment_muB": 0.01, "guest_bader_charge_e": 0.79, "largest_move_of_a_sheet_atom_A": 0.38, "cell_moment_muB": {"r²SCAN+rVV10": 1.0, "HSE06+rVV10": 1.0, "rev-vdW-DF2": 1.0, "RPBE": 1.0}, "highest_filled_and_lowest_empty_level_from_the_upper_vacuum_eV": {"r²SCAN+rVV10": [-4.99, -4.5], "HSE06+rVV10": [-5.11, -4.41]}, "energy_of_bending_the_sheet_alone_eV": 1.96}, "path": {"about": "From above to below, in r²SCAN+rVV10, without the finer mesh. Energies count from the landing from above, and the images' include the smearing's entropy.", "steps": [{"minimum_eV": 0.0, "height_A": 3.78, "nearest_neighbours_A": {"Se": [2.97, 2.98], "Ga": [3.18, 3.18]}}, {"hop": "climbed", "top_eV": 1.63, "images_height_A": [3.78, 3.8, 3.58, 2.89, 2.08, 1.16, 0.44, 0.11, -0.0], "images_eV": [0.0, 0.07, 0.31, 0.29, 0.77, 1.29, 1.41, 1.63, 1.36], "images_cell_moment_muB": [1.0, 1.0, 1.0, 1.0, 1.0, 1.0, 1.0, 1.0, 1.0]}, {"minimum_eV": 1.36, "height_A": -0.0, "nearest_neighbours_A": {"Ga": [2.69, 2.69, 2.7, 2.7, 2.74, 2.74], "Se": [3.03, 3.03]}}, {"hop": "climbed", "top_eV": 2.91, "images_height_A": [-0.0, -0.39, -1.09, -1.85, -2.82, -3.92, -4.26, -4.29], "images_eV": [1.36, 1.56, 2.35, 2.91, 1.84, 0.08, -0.04, -0.05], "images_cell_moment_muB": [1.0, 1.0, 1.0, 1.0, 1.0, 1.0, 1.0, 1.0]}, {"minimum_eV": -0.05, "height_A": -4.29, "nearest_neighbours_A": {"Se": [2.87, 2.89, 2.89]}}, {"hop": "not climbed, as it looked far lower than the highest"}, {"minimum_eV": -0.07, "height_A": -4.29, "nearest_neighbours_A": {"Se": [2.87, 2.89, 2.89]}}], "crosses_this_far_from_the_axis_A": 2.1}, "structures": {"about": "Cartesian positions in Å, from r²SCAN+rVV10, of the guest and of 24 of the sheet's atoms about its way.", "cell": [[15.003, 0.0, 0.0], [-7.501, 12.993, 0.0], [0.0, 0.0, 19.0]], "empty": ["Ga -1.61 0.93 1.16", "Ga -1.81 1.04 -1.29", "Se 0.00 0.00 -2.59", "Se -1.82 3.13 2.33", "Se -1.87 3.25 -2.37", "Ga 0.00 -1.85 1.16", "Ga 0.00 -2.09 -1.29", "Se 1.80 -3.14 2.33", "Se 1.88 -3.25 -2.37", "Ga 1.61 0.93 1.16", "Ga 1.81 1.04 -1.29", "Se 3.62 0.01 2.33", "Se 3.75 -0.01 -2.37", "Ga 0.00 4.33 1.22", "Se 1.82 3.13 2.33", "Se 1.87 3.25 -2.37", "Ga -5.58 1.08 1.24", "Se -3.62 0.01 2.33", "Se -3.75 -0.01 -2.37", "Ga -1.85 -5.37 1.24", "Ga -3.75 -2.16 1.22", "Ga -3.76 -2.17 -1.21", "Se -1.80 -3.14 2.33", "Se -1.88 -3.25 -2.37"], "landing_from_above": ["Na -1.00 -0.58 3.66", "Ga -1.53 1.20 1.07", "Ga -1.84 1.09 -1.36", "Se -0.04 -0.02 -2.61", "Se -1.88 3.28 2.38", "Se -1.87 3.31 -2.43", "Ga 0.27 -1.92 1.07", "Ga 0.03 -2.14 -1.36", "Se 1.90 -3.27 2.38", "Se 1.93 -3.28 -2.43", "Ga 1.25 0.72 1.20", "Ga 1.73 1.00 -1.20", "Se 3.56 -0.01 2.34", "Se 3.71 -0.01 -2.30", "Ga 0.01 4.36 1.25", "Se 1.77 3.09 2.34", "Se 1.85 3.21 -2.30", "Ga -5.61 1.11 1.23", "Se -3.54 0.07 2.24", "Se -3.79 0.01 -2.41", "Ga -1.84 -5.42 1.23", "Ga -3.68 -2.12 1.16", "Ga -3.74 -2.16 -1.27", "Se -1.71 -3.10 2.24", "Se -1.89 -3.28 -2.41"], "landing_from_below": ["Na -2.00 -1.15 -4.31", "Ga -1.51 1.15 1.21", "Ga -1.84 1.12 -1.23", "Se -0.05 -0.03 -2.54", "Se -1.87 3.29 2.39", "Se -1.87 3.28 -2.42", "Ga 0.23 -1.89 1.21", "Ga 0.05 -2.16 -1.24", "Se 1.91 -3.27 2.39", "Se 1.91 -3.26 -2.43", "Ga 1.20 0.71 1.23", "Ga 1.79 1.03 -1.15", "Se 3.56 0.00 2.31", "Se 3.71 -0.01 -2.33", "Ga 0.01 4.35 1.24", "Se 1.78 3.10 2.31", "Se 1.85 3.21 -2.33", "Ga -5.56 1.09 1.24", "Se -3.55 0.07 2.29", "Se -3.78 0.01 -2.34", "Ga -1.84 -5.36 1.23", "Ga -3.66 -2.11 1.24", "Ga -3.77 -2.18 -1.18", "Se -1.71 -3.12 2.30", "Se -1.89 -3.28 -2.35"], "top_of_the_path": ["Na -1.86 -1.07 -1.95", "Ga -1.47 1.15 1.16", "Ga -1.79 1.42 -1.32", "Se 0.20 0.11 -2.65", "Se -1.87 3.27 2.41", "Se -1.87 3.45 -2.54", "Ga 0.26 -1.85 1.15", "Ga 0.33 -2.26 -1.32", "Se 1.89 -3.26 2.41", "Se 2.05 -3.35 -2.54", "Ga 1.34 0.78 1.21", "Ga 1.85 1.07 -1.16", "Se 3.56 -0.02 2.36", "Se 3.75 0.00 -2.30", "Ga -0.01 4.35 1.26", "Se 1.76 3.10 2.36", "Se 1.87 3.25 -2.30", "Ga -5.61 1.11 1.25", "Se -3.54 0.06 2.15", "Se -4.00 0.08 -2.42", "Ga -1.84 -5.42 1.25", "Ga -3.71 -2.14 1.13", "Ga -4.01 -2.32 -1.29", "Se -1.72 -3.10 2.15", "Se -1.93 -3.50 -2.42"]}, "run_times": ["relaxation with r²SCAN+rVV10 in our DFT code (4 atoms): 10 s on 8 vCPUs (AMD EPYC).", "starting structures, relaxed by the learned potential PET-MAD-S 1.6 (63 atoms): 33 s on 4 vCPUs (AMD EPYC).", "r²SCAN+rVV10 relaxations in our DFT code, with searches for lower electronic states, 23 runs (63 to 64 atoms): 45 to 253 s each on 16 vCPUs (AMD EPYC).", "a search for resting places and paths, by the learned potential PET-MAD-S 1.6 (64 atoms): 592 s on 8 vCPUs (AMD EPYC).", "r²SCAN+rVV10 climbing elastic band in our DFT code, with a search for lower electronic states at its top, 2 runs (64 atoms): 835 to 878 s each on 16 vCPUs (AMD EPYC).", "single points in our DFT code, with searches for lower electronic states, by r²SCAN+rVV10, rev-vdW-DF2, RPBE, 8 runs (1 to 64 atoms): 30 to 753 s each on 16 vCPUs (AMD EPYC, AMD EPYC 9755).", "HSE06+rVV10 single point in our DFT code, started from r²SCAN+rVV10's, with searches for lower electronic states, 5 runs (1 to 64 atoms): 17 to 31 s each on one H200.", "single points in our DFT code, with searches for lower electronic states, by r²SCAN+rVV10 (63 atoms): 44 s on 16 vCPUs (AMD EPYC).", "r²SCAN+rVV10 relaxation of the solid metal in our DFT code (1 atoms): 9 s on 8 vCPUs (AMD EPYC)."]}